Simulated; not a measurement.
{"formula": "K2CaSnBr6", "space_group": "R3", "property": "Bader charges", "method": {"name": "r²SCAN+rVV10, with Bader's analysis of the density", "program": "our DFT code", "known_error": "In our tests on over 100 crystals, our DFT code's and VASP's mean charges of an element differed by 0.01 e in the median, and by about 0.3 e at most, in perchlorates, where our DFT code's match a calculation with all the electrons."}, "notes": ["A Bader charge is not an oxidation state: in a salt it's usually smaller, and in an alloy it also counts how the atoms share the space.", "Our own script averages the atoms' charges, and gives any maximum of the density on a bond between two like atoms of a non-metal or metalloid to those atoms.", "The values leave out spin–orbit coupling.", "The remaining notes are on the crystal's structure and ground state.", "The gap of a halide in r²SCAN+rVV10 is typically 25 to 35% too narrow, by our tests.", "With spin–orbit coupling a gap in r²SCAN+rVV10 is usually too narrow, so it needn't be nearer the real one than the gap without."], "structure": {"cell": {"a": 7.894, "c": 19.509}, "sites": [["K", "3a", 0, 0, 0], ["K", "3a", 0, 0, 0.4978], ["Ca", "3a", 0, 0, 0.7162], ["Sn", "3a", 0, 0, 0.2169], ["Br", "9b", 0.0677, 0.7278, 0.7914], ["Br", "9b", 0.0721, 0.3525, 0.2926]], "relaxed_in": "r²SCAN+rVV10", "starting_structure": "a calculated one from the Alexandria database"}, "values": {"mean_charges_e": {"K": 0.86, "Ca": 1.56, "Sn": 1.23, "Br": -0.75}, "mean_basin_volumes_Å3": {"K": 22.6, "Ca": 13.8, "Sn": 23.3, "Br": 43.3}}, "ground_state": {"method": "r²SCAN+rVV10", "program": "our DFT code", "energy_above_hull_meV_per_atom": 45, "magnetic_order": "none"}, "notes_on_the_results": {"notes": ["The basins leave out 2% of the cell, where the density is under 0.001 electrons per bohr³."]}, "run_times": {"this_property": ["Our DFT code, r²SCAN+rVV10 single point with Bader charges (10 atoms, 5×5×5 k-mesh): 38 s on 4 vCPUs (Intel Xeon)."]}}